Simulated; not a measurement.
{"property": "energy of a planar fault", "host": "Re", "host_structure": "hcp", "fault": "I3 (T2) stacking fault on (0 0 0 1)", "series": ["The I3 (T2) stacking fault on (0 0 0 1) in hcp crystals", "Planar faults in hcp Re"], "definition": "The energy is the excess over the perfect crystal, for each unit of the fault's area.", "method": "r²SCAN, with plane waves and PAW, in a periodic cell of 12 atoms with no vacuum, and one fault in its 27 Å. The stacking defines the structure, so none was searched for. The atoms and the cell relaxed along the normal, keeping the threefold symmetry. The plane waves faded out smoothly about a cutoff of 420 eV, with Gaussian smearing of 0.2 eV, and energies are taken to zero width. It was relaxed on 22×22×3 k-points, and its energy is on 40×40×4. The DFT code's search for lower electronic states ran on each final structure, and included magnetic ones. PBEsol, RPBE and LDA repeated it as single points on r²SCAN's structures, at 330, 330 and 330 eV. The structures were scaled by 0.997 for PBEsol, 1.009 for RPBE and 0.992 for LDA, which brings the pure host to that functional's own volume. There is no spin–orbit coupling, and no vibration or temperature. Neighbours are listed out to 3.34 Å, or to 1.22 times the nearest one's distance if that is more.", "known_errors": "Against measured intrinsic faults in eight fcc metals, three of them from compilations, the median error was 7% (11 mJ/m²) in r²SCAN, 9% in PBEsol and 21% in RPBE. Other stackings weren't checked, nor any hcp metal but Co. Cells half as long again moved 14 faults' energies by 1.2 mJ/m² (0.5%) on average, and at most by 9 (2.5%). A metal's expansion is an estimate, corrected by the finer mesh's stress and a guessed stiffness, and can differ by 0.05 Å from its relaxed structure's.", "fault_energy_mJ_per_m2": {"r2SCAN": 30.7, "PBEsol": 53.9, "RPBE": 47.6, "LDA": 61.7}, "agreement": "The methods agree on the sign. They span 31, or 64% of their mean size.", "at_the_fault_r2SCAN": {"energy_for_each_cell_of_the_plane_meV": 12.6, "area_of_that_cell_ang2": 6.59, "on_the_coarser_mesh_mJ_per_m2": 39.5, "expansion_along_the_normal_ang": -0.01, "before_relaxing_mJ_per_m2": 37.0, "layers_by_cubic_or_hexagonal_stacking": "hhhhhchchhhh", "nearest_inequivalent_atoms": [{"element": "Re", "height_ang": -4.45, "stacking": "hexagonal", "neighbours_ang": "3 Re at 2.729, 3 Re at 2.752, 6 Re at 2.759", "bader_charge_e": 0.02}, {"element": "Re", "height_ang": -2.23, "stacking": "cubic", "neighbours_ang": "3 Re at 2.729, 3 Re at 2.742, 6 Re at 2.759", "bader_charge_e": -0.04}, {"element": "Re", "height_ang": 0.0, "stacking": "hexagonal", "neighbours_ang": "6 Re at 2.742, 6 Re at 2.759", "bader_charge_e": 0.04}]}, "perfect_crystal_r2SCAN": {"space_group": "P6_3/mmc (194)", "unstrained_cell_to_which_the_indices_refer": {"a_ang": 2.759, "b_ang": 2.759, "c_ang": 4.461, "alpha": 90.0, "beta": 90.0, "gamma": 120.0}, "bulk_modulus_at_fixed_shape_and_sites_GPa": 387, "atoms": [{"element": "Re", "neighbours_ang": "6 Re at 2.741, 6 Re at 2.759", "bader_charge_e": 0.0}]}, "structure_r2SCAN": {"space_group": "P-6m2 (187)", "cell_ang": [[2.759, 0.0, 0.0], [1.379, 2.389, 0.0], [0.0, 0.0, 26.755]], "atoms_ang": ["Re 0.000 0.000 0.005", "Re 1.379 0.796 2.232", "Re 0.000 0.000 4.471", "Re 1.379 0.796 6.690", "Re 0.000 0.000 8.934", "Re 1.379 0.796 11.150", "Re 2.759 1.593 13.382", "Re 1.379 0.796 15.614", "Re 0.000 0.000 17.831", "Re 1.379 0.796 20.075", "Re 0.000 0.000 22.294", "Re 1.379 0.796 24.532"]}, "run_times": ["r²SCAN relaxation of the perfect crystal, in the DFT code (2 atoms): 23 s on 8 vCPUs (AMD EPYC).", "r²SCAN relaxation of a fault, with single points of it and of the perfect crystal, in the DFT code (12 atoms): 413 s on 16 vCPUs (AMD EPYC 9755).", "PBEsol search for the perfect crystal's volume, in the DFT code (2 atoms): 11 s on 8 vCPUs (AMD EPYC).", "PBEsol single points on r²SCAN's structures, in the DFT code (12 atoms): 104 s on 16 vCPUs (Intel Xeon).", "RPBE search for the perfect crystal's volume, in the DFT code (2 atoms): 14 s on 8 vCPUs (AMD EPYC).", "RPBE single points on r²SCAN's structures, in the DFT code (12 atoms): 200 s on 16 vCPUs (Intel Xeon).", "LDA search for the perfect crystal's volume, in the DFT code (2 atoms): 24 s on 8 vCPUs (Intel Xeon).", "LDA single points on r²SCAN's structures, in the DFT code (12 atoms): 51 s on 16 vCPUs (AMD EPYC)."]}